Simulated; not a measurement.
{"formula": "VWB3", "space_group": "Cmcm", "property": "electric field gradients and quadrupole couplings", "method": {"name": "r²SCAN", "program": "dft", "known_error": "In our tests on 74 crystals, 83 quadrupole couplings of various elements lay typically 10% from the measured ones, and within 25% four times in five, though small ones can be far off."}, "notes": ["The gradients are for atoms at rest. Vzz is the tensor's principal value of largest size. A coupling is the size of eQVzz/h, for the isotope's tabulated quadrupole moment Q (Stone, IAEA, INDC(NDS)-0833, 2021). A site's number counts its element's sites in the structure's order.", "Spin–orbit coupling is left out, which can move the gradients at and beside W. In our tests it moved some heavy elements' by next to nothing, and Bi's in Bi₂Se₃ by over half.", "We haven't compared a gradient at W with measurement, so the known error doesn't cover it."], "caution": "Some of these results are doubtful; see the notes after them.", "values": {"sites": {"V": {"Vzz_1e21_V_per_m2": 1.64, "asymmetry": 0.32, "isotope": "51V", "quadrupole_coupling_size_MHz": 2.06, "highest_NQR_line_MHz": 0.437}, "W": {"Vzz_1e21_V_per_m2": -6.62, "asymmetry": 0.15}, "B1": {"Vzz_1e21_V_per_m2": -0.26, "asymmetry": 0.93, "Vzz_axis": "along b (towards a neighbouring B)", "isotope": "11B", "quadrupole_coupling_size_MHz": 0.259, "highest_NQR_line_MHz": 0.147}, "B2": {"Vzz_1e21_V_per_m2": 0.39, "asymmetry": 0.05, "Vzz_axis": "along a", "isotope": "11B", "quadrupole_coupling_size_MHz": 0.378, "highest_NQR_line_MHz": 0.189}, "B3": {"Vzz_1e21_V_per_m2": 0.36, "asymmetry": 0.38, "Vzz_axis": "along b", "isotope": "11B", "quadrupole_coupling_size_MHz": 0.351, "highest_NQR_line_MHz": 0.18}}}, "structure": {"cell": {"a": 3.091, "b": 18.887, "c": 3.029}, "sites": [["V", "4c", 0, 0.0692, 0.25], ["W", "4c", 0, 0.7979, 0.25], ["B", "4c", 0, 0.3869, 0.25], ["B", "4c", 0, 0.4779, 0.25], ["B", "4c", 0, 0.6634, 0.25]], "relaxed_in": "r²SCAN", "starting_structure": "a guess, made by putting other elements into a structure that a learned potential had relaxed, and scaling its cell"}, "ground_state": {"method": "r²SCAN", "program": "dft", "energy_above_hull_meV_per_atom": 23, "magnetic_order": "none"}, "notes_on_the_results": {"notes": ["By Löwdin's projections, B1's p orbital along the axis of Vzz holds 0.89 electrons, and the two across it 0.89 each on average; B2's p orbital along the axis of Vzz holds 0.91 electrons, and the two across it 0.88 each on average; B3's p orbital along the axis of Vzz holds 0.89 electrons, and the two across it 0.90 each on average. These counts move charge from anions to cations, so they compare only between sites with like neighbours, and to about 0.03 electron. In our tests an imbalance of under 0.2 electron followed the gradient poorly.", "At V and W, a coarser mesh of k-points may change the gradient by up to a quarter, or by 0.04 × 10²¹ V/m² where it is small.", "Where the asymmetry is near 1, Vzz's sign and axis say little."]}, "run_times": {"this_property": ["r²SCAN single point with electric field gradients, 2 runs (10 atoms): 12 s (2,112 k-points) and 18 s (4,788 k-points) on 16 vCPUs (AMD EPYC).", "r²SCAN single point (10 atoms, 1,040 k-points): 22 s on 4 vCPUs (AMD EPYC).", "Together these used 9.5 vCPU-minutes."]}}